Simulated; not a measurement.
{"formula": "RhAg2Ga8", "space_group": "C2/m", "property": "plasma frequency and Fermi velocity", "method": {"name": "r²SCAN", "program": "The DFT code and BoltzTraP2 26.3.1", "known_error": "In our tests on 28 metals, its plasma frequencies missed the measured ones by 13% in the median and were mostly too high, most of all in the magnets Fe and FeSn, at 1.7 and 2.6 times the measured."}, "notes": ["BoltzTraP2 interpolated the bands from 2240 irreducible k-points. The sums over the Fermi surface are at 300 K, without spin–orbit coupling. The plasma frequency is Drude's, unscreened. All electrons are taken to have one mean free path λ, which isn't calculated. Correlations that make electrons heavier are left out."], "values": {"plasma_frequency_eV": 5.07, "rms_fermi_velocity_1e5_m_per_s": 8.0, "resistivity_times_mean_free_path_1e-16_ohm_m2": 16.4, "lowest_plasma_frequency_eV": 4.03, "highest_plasma_frequency_eV": 6.08, "resistivity_times_mean_free_path_along_best_axis_1e-16_ohm_m2": 11.9, "resistivity_times_mean_free_path_along_worst_axis_1e-16_ohm_m2": 25.5}, "structure": {"cell": {"a": 17.276, "b": 4.204, "c": 5.346, "beta": 95.87}, "sites": [["Rh", "2a", 0, 0, 0], ["Ag", "4i", 0.3128, 0, 0.441], ["Ga", "4i", 0.1111, 0, 0.3309], ["Ga", "4i", 0.129, 0, 0.8217], ["Ga", "4i", 0.2911, 0, 0.9186], ["Ga", "4i", 0.4914, 0, 0.2619]], "relaxed_in": "r²SCAN", "starting_structure": "a calculated one from the Alexandria database"}, "ground_state": {"method": "r²SCAN", "program": "dft", "energy_above_hull_meV_per_atom": 67, "magnetic_order": "none"}, "notes_on_the_results": {"notes": ["The plasma frequency is 6.08 eV along b, 4.89 at 20° from the normal to the ab plane and 4.03 at 4° from [10−1], with a root mean square of 5.07. On their own k-mesh, these sums have 0.27 states per eV and atom at the Fermi level.", "The resistivity times λ is 11.9 × 10⁻¹⁶ Ω m² along b, 16.7 at 8° from the normal to the ab plane and 25.5 at 8° from a, with a harmonic mean of 16.4."]}, "run_times": {"this_property": ["r²SCAN single point with band energies, 8 runs (11 atoms, 240 k-points): from 14 s (bands at 109 k-points) to 41 s (bands at 1,120 k-points) on 16 vCPUs (AMD EPYC), summing to 3.5 min.", "BoltzTraP2, band interpolation and Boltzmann transport, 4 runs (11 atoms): from 9 s (7 bands, 109 irreducible k-points) to 29 s (8 bands, 2,240 irreducible k-points) on 4 vCPUs (Intel Xeon), summing to 65 s.", "Together these used 60 vCPU-minutes."]}}